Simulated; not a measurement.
{"formula": "Ce3As2N2", "space_group": "C2/m", "property": "orbital make-up of the electronic states", "method": {"name": "r²SCAN, with Löwdin's projections of the states", "program": "our DFT code", "known_error": "In our tests on 61 crystals, our DFT code and VASP agreed within 0.05 eV on a centre and 1 point on a share nine times in ten, but another choice of orbitals often changes a share by 10 to 60% of itself, and typically moves a centre by 0.1 eV, or by 0.3 for an early metal's d and 0.7 for a metal's p."}, "notes": ["Our DFT code projects the states on free atoms' orbitals, made orthogonal by Löwdin's method, and our own script averages over energy, so counts and shares are approximate.", "A shell's centre is the mean energy of the middle 80% of its filled states, over all its element's atoms, and its marks are the means around their 10% and 90% points. Its count includes its share of the bonds, so a formally empty shell has one too.", "What a shell has below the lowest energy that is counted, as in the 2s bands of N, O and F, is left out, so its count can be short.", "Energies are from the valence-band top, and states are counted down to −12 eV, or −17 for As 4s. A shell may have gaps between its marks, so its centre is a mean and needn't be a level. Weight in a distant band can pull a mark far out, and the centre too.", "The shares of the highest filled and the lowest empty state are means over any states that are degenerate with them. Those within 0.3 eV can differ, since a flatter band nearby can outweigh that state.", "The rest of the states lies in shells that aren't named, such as most elements' outer s, or in no orbital, as between the atoms. Most metals' empty p shells aren't projected on, so their neighbours' counts and shares take in part of that weight.", "The d shell of Ce is wide enough to take in part of the neighbours' states, so its weight in the filled states can be too high.", "These states are calculated without spin–orbit coupling, which would split Ce 4f."], "caution": "The crystal's structure or ground state is in some doubt; see the notes after the results.", "structure": {"cell": {"a": 12.378, "b": 3.951, "c": 7.046, "beta": 122.09}, "sites": [["Ce", "2a", 0, 0, 0], ["Ce", "4i", 0.1917, 0, 0.7474], ["As", "4i", 0.4361, 0, 0.6545], ["N", "4i", 0.204, 0, 0.0863]], "relaxed_in": "r²SCAN", "starting_structure": "a calculated one from the Alexandria database"}, "values": {"filled_shells": {"Ce 5d": {"electrons_per_atom": 1.9, "centre_eV": -2.71, "lower_mark_eV": -7.3, "upper_mark_eV": -1.0}, "Ce 4f": {"electrons_per_atom": 1.0, "centre_eV": -1.24, "lower_mark_eV": -2.9, "upper_mark_eV": -0.3}, "As 4s": {"electrons_per_atom": 1.5, "centre_eV": -9.64, "lower_mark_eV": -10.1, "upper_mark_eV": -8.6}, "As 4p": {"electrons_per_atom": 3.6, "centre_eV": -1.56, "lower_mark_eV": -3.0, "upper_mark_eV": -0.4}, "N 2p": {"electrons_per_atom": 3.7, "centre_eV": -2.67, "lower_mark_eV": -3.6, "upper_mark_eV": -1.3}}, "shares_within_0.3_eV_of_the_valence_band_top_percent": {"As 4p": 43, "Ce 4f": 40, "Ce 5d": 11, "N 2p": 3, "As 4s": 1, "the rest": 3}, "shares_within_0.3_eV_of_the_conduction_band_bottom_percent": {"Ce 4f": 96, "Ce 5d": 3}, "shares_of_the_highest_filled_state_percent": {"Ce 4f": 56, "As 4p": 35, "Ce 5d": 4, "N 2p": 1, "the rest": 3}, "shares_of_the_lowest_empty_state_percent": {"Ce 4f": 68, "Ce 5d": 29, "As 4p": 1, "the rest": 1}}, "ground_state": {"method": "r²SCAN", "program": "our DFT code", "energy_above_hull_meV_per_atom": 19, "magnetic_order": "none"}, "notes_on_the_results": {"notes": ["The remaining notes are on the crystal's structure and ground state.", "In r²SCAN, a gap as narrow as this crystal's is often half the real one, or less."]}, "run_times": {"this_property": ["Our DFT code, r²SCAN single point with density of states (7 atoms, 9×9×9 k-mesh, 16×16×16 k-mesh for the density of states): 79 s on 16 vCPUs (Intel Xeon)."]}}